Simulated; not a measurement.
{"formula": "Ni5(Se2O5)2(HSeO3)2Cl4", "space_group": "C2/c", "property": "effective masses", "method": {"name": "r²SCAN+U without spin–orbit coupling or phonons, as the bare bands' conductivity masses, averaged over each edge's carriers at 300 K", "program": "The DFT code and BoltzTraP2 26.3.1"}, "notes": ["A carrier's mass is the harmonic mean over directions.", "The distance to the next band is the least at one k-point, among the states within 0.1 eV of the edge.", "A density-of-states mass is that of one band with both spins which would hold as many carriers.", "The moments are held in their order, which a real crystal may have lost at 300 K. Another order, even of nearly the same energy, can halve or double a heavy mass.", "These masses can depend strongly on the U, and with the same U two codes differed by a quarter in one of our tests. Real carriers in such a crystal may hop as small polarons, which are left out.", "Coordinates of k are in the reciprocal axes of the conventional cell.", "The remaining notes are on the crystal's structure and ground state.", "In our tests on oxides of divalent Mn or Ni, the gap in r²SCAN with a U was mostly too narrow, by up to 1.8 eV.", "r²SCAN+U can choose the wrong magnetic order, or give one to a crystal that really has none."], "caution": "Some of these results are doubtful; see the notes after them.", "structure": {"cell": {"a": 21.806, "b": 8.428, "c": 12.76, "beta": 118.14}, "sites": [["Ni", "4a", 0, 0, 0], ["Ni", "8f", 0.1638, 0.0774, 0.1899], ["Ni", "8f", 0.2431, 0.2029, 0.8748], ["H", "8f", 0.0281, 0.3459, 0.9448], ["Se", "8f", 0.0979, 0.1958, 0.9023], ["Se", "8f", 0.115, 0.2934, 0.5988], ["Se", "8f", 0.18, 0.4311, 0.2913], ["Cl", "8f", 0.0593, 0.1048, 0.198], ["Cl", "8f", 0.237, 0.0729, 0.4023], ["O", "8f", 0.035, 0.2253, 0.5541], ["O", "8f", 0.0712, 0.3742, 0.9414], ["O", "8f", 0.0986, 0.0678, 0.0061], ["O", "8f", 0.108, 0.4428, 0.6958], ["O", "8f", 0.1646, 0.1626, 0.7062], ["O", "8f", 0.1815, 0.2548, 0.9536], ["O", "8f", 0.1863, 0.3148, 0.1893], ["O", "8f", 0.2464, 0.4402, 0.8315]], "relaxed_in": "r²SCAN+U (U = 2.4 eV on Ni)", "starting_structure": "a calculated one from the Materials Project"}, "values": {"electron_mass_mₑ": 6.1, "electron_masses_by_direction_mₑ": {"at 19° from the normal to the ab plane": 3.9, "along b": 5.7, "at 19° from a": 18}, "electron_density_of_states_mass_mₑ": 2.7, "effective_density_of_conduction_states_at_300_K_per_cm3": 1.1e+20, "conduction_bottom_at": "Γ", "distance_to_the_next_conduction_band_of_its_spin_eV": 0.0, "distance_to_the_conduction_bottom_of_the_other_spin_eV": 0.12, "hole_mass_mₑ": 7.4, "hole_masses_by_direction_mₑ": {"at 5° from c": 3.6, "at 5° from the normal to the bc plane": 11, "along b": 26}, "hole_density_of_states_mass_mₑ": 4.8, "effective_density_of_valence_states_at_300_K_per_cm3": 2.6e+20, "valence_top_at": "near k = (1, 0.33, 0)", "distance_to_the_next_valence_band_of_its_spin_eV": 0.0, "distance_to_the_valence_top_of_the_other_spin_eV": 0.22}, "ground_state": {"method": "r²SCAN+U", "program": "dft", "energy_above_hull_meV_per_atom": 0, "magnetic_order": "ferrimagnetic", "kind_of_order_is_decided_in_this_method": false}, "notes_on_the_results": {"notes": ["The remaining notes are on the crystal's structure and ground state.", "The magnetic order is undecided, since the lowest states are too close to rank with confidence.", "The gap depends on the order: in r²SCAN+U and on the same k-points, another state, with opposed spins and no net moment, has a gap that is 0.18 eV wider."], "on_the_method": {"known_error": "We have no test on magnets or on bands as narrow as its electrons' and holes', whose masses depend strongly on the functional and the U, and whose real carriers often hop as small polarons."}}, "run_times": {"this_property": ["r²SCAN+U single point with band energies, 8 runs (66 atoms, 48 k-points, spin-polarised): from 1.8 min (bands at 1 k-point) to 13 min (bands at 160 k-points) on 16 vCPUs (Intel Xeon), summing to 66 min.", "BoltzTraP2, band interpolation and Boltzmann transport (66 atoms, 32 bands, 244 irreducible k-points): 8 s on 4 vCPUs (AMD EPYC).", "Together these used 18 vCPU-hours."]}}